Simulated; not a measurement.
{"material": "amorphous Ga₂Zr₂O₇ on InGaAs₂", "family": "amorphous insulators on silicon, germanium and other cubic channels", "design": {"channel": "InGaAs2", "host": "Ga", "guest": "Zr", "share": 0.5, "nitrogen": 0}, "what": "one periodic stack of amorphous Ga₂Zr₂O₇ and InGaAs₂(001), with two interfaces", "formula": "Ga52In24Zr28As40O110", "method": "A stack is periodic, with two abrupt interfaces on InGaAs₂(001), and has no native oxide, interlayer, hydrogen or fixed charge. Both of the channel's faces end in Ga and In. The insulator has just enough extra anions to take the electrons of the faces' cut bonds. The channel is an unstrained, ordered cell of eight atoms, and not a random alloy. The insulator was melted and quenched between the faces by the learned potential PET-MAD, with every mass set to 25 u, under restraints that keep the channel whole, its back bonds free of anions, the anions apart and the film unpolarised. Then r²SCAN relaxed it for up to about eight steps at one k-point, with the channel's inner planes held, and lined up the two sides by the potentials at their atoms. The insulator's edges are medians over 6 cells of the glass alone, which PET-MAD quenched and r²SCAN relaxed. They are from PBE0 with 1/ε∞ of exact exchange, in one snapshot of PET-MAD's zero-point and 300 K vibrations. The channel's edges are HSE06's at r²SCAN's lattice, with the valence edge raised as spin–orbit coupling raises r²SCAN's. The code is our DFT code, but for the channel's lattice and spin–orbit shift and the glass's ε∞, which are VASP's.", "check_against_measurements": {"summary": "This method failed its check, against internal photoemission from one group on 12 channels and photoemission from seven groups on silicon. Between channels, a change in the insulator's conduction edge over the channel's valence edge was 0.68 eV off (root mean square), where 0.5 was allowed and predicting no change gives 0.70. A change of insulator was 0.69 eV off for electrons, against 0.64, and 0.87 for holes, against 0.92. Without silica, both were about twice as far off as predicting no change. Against internal photoemission, the conduction edges of insulators other than silica lay 0.5 eV too low on silicon, on average, and 0.5 eV too high on germanium. Barriers for holes were 0.7 eV too high on average, and Al₂O₃'s and HfO₂'s on silicon 0.9 to 2.3 eV too high. Nine of the alloy channels weren't compared, SiGe among them. The channel's gap, which the barrier for electrons subtracts, is unchecked, as are the density, the permittivity and the bonds.", "properties": {}}, "caveats": ["The potential feels no long-range field, and it sets where the ions near the interface end up, and so the interface's dipole. Melting eight pairs again in r²SCAN moved their mean barriers by up to 0.7 eV, and the standard errors leave that out.", "A stack has a gap if r²SCAN gives it over 0.3 eV at its one k-point. The others are averaged in, and the mean is unsound if they are the majority.", "By our own rule, a cell is partly crystallised if its cations' strongest Bragg peak is over half a perfect crystal's. Glassy ones have 0.15 to 0.4 of it, and some lie between.", "The hybrid's gaps of these glasses can miss those of real films by about 2 eV either way. Silica's is 9.9 eV against a measured 8.9 (Afanas'ev and Stesmans, 2000)."], "this_stack": {"electron_barrier_ev": 2.313, "hole_barrier_ev": 2.814, "r2scan_gap_at_one_k_point_ev": 1.386}, "mean_of_all_stacks": {"electron_barrier_ev": 2.18, "hole_barrier_ev": 2.948, "percent_with_a_gap": 100.0}, "partly_crystallised": false, "strongest_bragg_peak_of_the_cations": 0.172, "mean_atom_of_the_channel_faces": {"bonds_to_insulator_anions": 2.438, "bonds_to_insulator_cations": 0.25, "bonds_along_the_face": 0.0, "share_with_under_four_bonds": 0.0}, "largest_force_left_ev_angstrom": 0.277, "quench_ps": 13.8, "structure_from_learned_potential": {"lattice_angstrom": [[11.782, 0.0, 0.0], [0.0, 11.782, 0.0], [0.0, 0.0, 32.999]], "sites_fractional": [["Ga", 0.9651, 0.9773, 0.4442], ["In", 0.2858, 0.2605, 0.4476], ["Ga", 0.0257, 0.497, 0.4489], ["In", 0.2463, 0.7347, 0.4527], ["Ga", 0.5395, 0.0193, 0.4479], ["In", 0.7398, 0.2452, 0.4389], ["Ga", 0.4857, 0.5064, 0.4408], ["In", 0.7412, 0.7291, 0.4637], ["As", 0.1225, 0.3632, 0.4011], ["As", 0.3984, 0.1208, 0.4027], ["As", 0.1127, 0.8694, 0.4066], ["As", 0.379, 0.6382, 0.3982], ["As", 0.6092, 0.3809, 0.4], ["As", 0.8845, 0.1243, 0.3985], ["As", 0.6293, 0.8656, 0.4072], ["As", 0.8856, 0.6214, 0.4112], ["Ga", 0.0043, 0.2518, 0.3557], ["In", 0.2483, 0.9976, 0.3597], ["Ga", 0.9971, 0.7477, 0.3603], ["In", 0.2473, 0.4994, 0.3574], ["Ga", 0.5001, 0.2492, 0.3558], ["In", 0.7463, 0.9939, 0.357], ["Ga", 0.5046, 0.7578, 0.3579], ["In", 0.7562, 0.5064, 0.3592], ["As", 0.1151, 0.125, 0.3124], ["As", 0.385, 0.375, 0.3124], ["As", 0.1151, 0.625, 0.3124], ["As", 0.385, 0.875, 0.3124], ["As", 0.6151, 0.125, 0.3124], ["As", 0.885, 0.375, 0.3124], ["As", 0.6151, 0.625, 0.3124], ["As", 0.885, 0.875, 0.3124], ["Ga", 0.0, 0.0, 0.2678], ["In", 0.25, 0.25, 0.2678], ["Ga", 0.0, 0.5, 0.2678], ["In", 0.25, 0.75, 0.2678], ["Ga", 0.5, 0.0, 0.2678], ["In", 0.75, 0.25, 0.2678], ["Ga", 0.5, 0.5, 0.2678], ["In", 0.75, 0.75, 0.2678], ["As", 0.1151, 0.375, 0.2231], ["As", 0.385, 0.125, 0.2231], ["As", 0.1151, 0.875, 0.2231], ["As", 0.385, 0.625, 0.2231], ["As", 0.6151, 0.375, 0.2231], ["As", 0.885, 0.125, 0.2231], ["As", 0.6151, 0.875, 0.2231], ["As", 0.885, 0.625, 0.2231], ["Ga", 0.0, 0.25, 0.1785], ["In", 0.25, 0.0, 0.1785], ["Ga", 0.0, 0.75, 0.1785], ["In", 0.25, 0.5, 0.1785], ["Ga", 0.5, 0.25, 0.1785], ["In", 0.75, 0.0, 0.1785], ["Ga", 0.5, 0.75, 0.1785], ["In", 0.75, 0.5, 0.1785], ["As", 0.1151, 0.125, 0.1339], ["As", 0.385, 0.375, 0.1339], ["As", 0.1151, 0.625, 0.1339], ["As", 0.385, 0.875, 0.1339], ["As", 0.6151, 0.125, 0.1339], ["As", 0.885, 0.375, 0.1339], ["As", 0.6151, 0.625, 0.1339], ["As", 0.885, 0.875, 0.1339], ["Ga", 0.9941, 0.9996, 0.0891], ["In", 0.2469, 0.2536, 0.0872], ["Ga", 0.9989, 0.4993, 0.0862], ["In", 0.2556, 0.7451, 0.0893], ["Ga", 0.4939, 0.0069, 0.0907], ["In", 0.7529, 0.2524, 0.0883], ["Ga", 0.4994, 0.5036, 0.0887], ["In", 0.7517, 0.7528, 0.0877], ["As", 0.1131, 0.3728, 0.039], ["As", 0.3904, 0.1324, 0.0423], ["As", 0.118, 0.8738, 0.0466], ["As", 0.3815, 0.6204, 0.0411], ["As", 0.6315, 0.3964, 0.0457], ["As", 0.8842, 0.1247, 0.0412], ["As", 0.6175, 0.8969, 0.0478], ["As", 0.8836, 0.6267, 0.0413], ["Ga", 0.0064, 0.2357, 0.9936], ["In", 0.2261, 0.0232, 0.0044], ["Ga", 0.0392, 0.7221, 0.003], ["In", 0.255, 0.4845, 0.9901], ["Ga", 0.5114, 0.2768, 0.0041], ["In", 0.7127, 0.0485, 0.9975], ["Ga", 0.5076, 0.7623, 0.009], ["In", 0.7333, 0.5352, 0.9888], ["O", 0.8326, 0.6074, 0.5341], ["O", 0.834, 0.5219, 0.8291], ["O", 0.1509, 0.4487, 0.8138], ["Ga", 0.7695, 0.2475, 0.6137], ["O", 0.2494, 0.4069, 0.5419], ["Ga", 0.7638, 0.6935, 0.5745], ["O", 0.6226, 0.1977, 0.7236], ["O", 0.9457, 0.0292, 0.5811], ["O", 0.7214, 0.9586, 0.945], ["Ga", 0.2039, 0.9037, 0.7454], ["Zr", 0.8252, 0.9539, 0.6212], ["O", 0.846, 0.2487, 0.7191], ["O", 0.5812, 0.1345, 0.8845], ["Ga", 0.1348, 0.589, 0.6068], ["O", 0.209, 0.8186, 0.6149], ["Ga", 0.1962, 0.4224, 0.6749], ["O", 0.1744, 0.2799, 0.738], ["O", 0.3781, 0.2633, 0.5759], ["O", 0.3913, 0.6287, 0.5862], ["O", 0.5784, 0.599, 0.472], ["O", 0.4614, 0.8021, 0.5601], ["O", 0.6239, 0.1995, 0.9714], ["O", 0.2934, 0.9683, 0.5673], ["O", 0.135, 0.6045, 0.8878], ["O", 0.361, 0.4124, 0.6839], ["O", 0.9933, 0.9305, 0.6459], ["O", 0.9627, 0.419, 0.493], ["O", 0.6448, 0.4515, 0.9379], ["O", 0.5054, 0.0444, 0.5719], ["Ga", 0.469, 0.4575, 0.9292], ["Zr", 0.2951, 0.551, 0.7896], ["O", 0.9272, 0.2382, 0.6331], ["O", 0.7862, 0.351, 0.8862], ["O", 0.5746, 0.4248, 0.7096], ["O", 0.512, 0.4053, 0.6241], ["Ga", 0.1976, 0.1829, 0.9247], ["Ga", 0.3405, 0.2525, 0.7711], ["O", 0.8815, 0.8663, 0.4737], ["O", 0.8201, 0.9959, 0.6967], ["O", 0.4847, 0.2105, 0.8049], ["Zr", 0.4966, 0.2907, 0.6794], ["O", 0.6624, 0.7621, 0.5208], ["O", 0.996, 0.5146, 0.6014], ["Zr", 0.1697, 0.0498, 0.8357], ["O", 0.1455, 0.1537, 0.5713], ["O", 0.7125, 0.3542, 0.7747], ["Zr", 0.2214, 0.1569, 0.6952], ["O", 0.7811, 0.4023, 0.5913], ["O", 0.5064, 0.335, 0.894], ["Zr", 0.379, 0.4475, 0.5861], ["O", 0.0027, 0.4352, 0.8721], ["O", 0.4812, 0.4734, 0.5385], ["O", 0.1633, 0.2734, 0.6496], ["O", 0.2561, 0.1599, 0.8051], ["O", 0.9859, 0.0626, 0.493], ["Zr", 0.6946, 0.993, 0.8892], ["O", 0.9354, 0.6538, 0.7119], ["O", 0.3826, 0.2111, 0.7178], ["Zr", 0.9264, 0.5578, 0.6624], ["Ga", 0.7232, 0.3562, 0.7145], ["O", 0.409, 0.6272, 0.7527], ["Zr", 0.5763, 0.7408, 0.923], ["Ga", 0.2671, 0.506, 0.4994], ["O", 0.4538, 0.8408, 0.9629], ["O", 0.746, 0.0018, 0.5347], ["O", 0.6296, 0.1339, 0.4711], ["Ga", 0.7612, 0.1145, 0.7253], ["O", 0.6264, 0.6859, 0.9794], ["O", 0.185, 0.5121, 0.7264], ["O", 0.0251, 0.4119, 0.6857], ["O", 0.0443, 0.123, 0.7004], ["Ga", 0.1342, 0.8439, 0.9181], ["O", 0.6774, 0.305, 0.6555], ["Ga", 0.6222, 0.2225, 0.7806], ["Ga", 0.0194, 0.6146, 0.9291], ["O", 0.9274, 0.6567, 0.881], ["Zr", 0.3888, 0.0126, 0.6182], ["Zr", 0.4158, 0.1878, 0.865], ["O", 0.6186, 0.6212, 0.5839], ["O", 0.6483, 0.8517, 0.6071], ["O", 0.1321, 0.6497, 0.7838], ["Zr", 0.9025, 0.4676, 0.5541], ["Zr", 0.0956, 0.6675, 0.7229], ["O", 0.8506, 0.8264, 0.5756], ["Zr", 0.1154, 0.9777, 0.5978], ["O", 0.0938, 0.1412, 0.8815], ["O", 0.741, 0.1087, 0.7839], ["O", 0.2966, 0.4934, 0.9267], ["Ga", 0.3056, 0.6371, 0.8969], ["O", 0.7896, 0.4703, 0.683], ["Zr", 0.656, 0.2749, 0.9147], ["Zr", 0.7938, 0.5299, 0.8903], ["O", 0.5379, 0.8919, 0.8919], ["O", 0.7911, 0.8875, 0.8598], ["O", 0.6575, 0.2315, 0.5651], ["Zr", 0.6018, 0.9074, 0.5497], ["Ga", 0.5174, 0.2005, 0.5851], ["O", 0.0377, 0.8795, 0.7357], ["Ga", 0.9718, 0.2627, 0.6863], ["Ga", 0.2554, 0.2388, 0.5393], ["Ga", 0.8611, 0.1155, 0.8223], ["O", 0.0975, 0.6342, 0.6598], ["O", 0.2821, 0.7911, 0.9018], ["O", 0.9199, 0.2611, 0.8239], ["O", 0.4624, 0.6178, 0.9157], ["Ga", 0.014, 0.8808, 0.7926], ["O", 0.3763, 0.6607, 0.6629], ["O", 0.9656, 0.461, 0.7734], ["O", 0.0204, 0.7727, 0.9482], ["O", 0.2677, 0.0223, 0.7246], ["O", 0.1225, 0.3239, 0.9214], ["O", 0.9852, 0.0284, 0.8078], ["O", 0.3614, 0.4228, 0.4629], ["Ga", 0.0647, 0.2512, 0.6054], ["O", 0.424, 0.8698, 0.6473], ["O", 0.2288, 0.7834, 0.712], ["O", 0.1339, 0.1531, 0.9763], ["O", 0.3295, 0.1432, 0.5019], ["O", 0.2319, 0.4766, 0.6228], ["O", 0.422, 0.3818, 0.9768], ["O", 0.8154, 0.1224, 0.877], ["O", 0.2349, 0.0502, 0.6418], ["O", 0.1626, 0.6476, 0.5578], ["Zr", 0.188, 0.4291, 0.8773], ["O", 0.174, 0.9019, 0.7991], ["Ga", 0.9772, 0.9812, 0.6982], ["O", 0.494, 0.9543, 0.4962], ["Ga", 0.9195, 0.8086, 0.8655], ["O", 0.0543, 0.8894, 0.874], ["Ga", 0.3479, 0.9932, 0.5135], ["O", 0.9509, 0.7537, 0.8124], ["O", 0.1142, 0.5994, 0.9772], ["Ga", 0.7072, 0.1478, 0.521], ["O", 0.2947, 0.297, 0.8699], ["O", 0.584, 0.6181, 0.6642], ["Zr", 0.9936, 0.2388, 0.5057], ["O", 0.6909, 0.6615, 0.8918], ["O", 0.1531, 0.2636, 0.491], ["O", 0.8786, 0.541, 0.9442], ["O", 0.3575, 0.4032, 0.7773], ["O", 0.1524, 0.5766, 0.4687], ["O", 0.3245, 0.0172, 0.8623], ["O", 0.086, 0.88, 0.5492], ["Zr", 0.272, 0.7723, 0.5543], ["Zr", 0.9574, 0.2727, 0.8918], ["O", 0.9878, 0.3057, 0.5601], ["O", 0.8153, 0.2424, 0.4978], ["O", 0.3499, 0.1271, 0.926], ["O", 0.7471, 0.0928, 0.621], ["Ga", 0.8482, 0.385, 0.8009], ["Ga", 0.104, 0.4016, 0.7598], ["Zr", 0.5141, 0.6337, 0.5292], ["Zr", 0.5088, 0.7217, 0.6218], ["Zr", 0.927, 0.923, 0.5312], ["Ga", 0.2868, 0.7865, 0.661], ["O", 0.2185, 0.9515, 0.9461], ["O", 0.9123, 0.2527, 0.9496], ["O", 0.4747, 0.1559, 0.6394], ["O", 0.3434, 0.6482, 0.5057], ["Zr", 0.3766, 0.9422, 0.9169], ["O", 0.8033, 0.6204, 0.6246], ["Zr", 0.0075, 0.5774, 0.8257], ["O", 0.2719, 0.8594, 0.4984], ["Zr", 0.4523, 0.5524, 0.7027], ["Zr", 0.6729, 0.4876, 0.6345], ["O", 0.323, 0.561, 0.8486]]}, "structure_after_r2scan": {"lattice_angstrom": [[11.782, 0.0, 0.0], [0.0, 11.782, 0.0], [0.0, 0.0, 32.999]], "sites_fractional": [["Ga", 0.9599, 0.9681, 0.445], ["In", 0.2836, 0.2524, 0.4474], ["Ga", 0.0236, 0.4864, 0.4483], ["In", 0.242, 0.7265, 0.4522], ["Ga", 0.5395, 0.0084, 0.4476], ["In", 0.7381, 0.238, 0.4399], ["Ga", 0.4829, 0.4986, 0.4407], ["In", 0.7452, 0.7039, 0.4684], ["As", 0.123, 0.3576, 0.4007], ["As", 0.3988, 0.1146, 0.4025], ["As", 0.1098, 0.8644, 0.4069], ["As", 0.3796, 0.635, 0.3983], ["As", 0.6087, 0.3746, 0.4005], ["As", 0.8835, 0.1195, 0.3992], ["As", 0.6325, 0.854, 0.4087], ["As", 0.8852, 0.6148, 0.4112], ["Ga", 0.0017, 0.2487, 0.3559], ["In", 0.2458, 0.9948, 0.3601], ["Ga", 0.9951, 0.7455, 0.3602], ["In", 0.2462, 0.498, 0.3577], ["Ga", 0.4983, 0.2461, 0.356], ["In", 0.742, 0.9889, 0.3581], ["Ga", 0.5054, 0.7569, 0.3584], ["In", 0.7533, 0.5028, 0.3594], ["As", 0.1151, 0.125, 0.3124], ["As", 0.385, 0.375, 0.3124], ["As", 0.1151, 0.625, 0.3124], ["As", 0.385, 0.875, 0.3124], ["As", 0.6151, 0.125, 0.3124], ["As", 0.885, 0.375, 0.3124], ["As", 0.6151, 0.625, 0.3124], ["As", 0.885, 0.875, 0.3124], ["Ga", 0.0, 0.0, 0.2678], ["In", 0.25, 0.25, 0.2678], ["Ga", 0.0, 0.5, 0.2678], ["In", 0.25, 0.75, 0.2678], ["Ga", 0.5, 0.0, 0.2678], ["In", 0.75, 0.25, 0.2678], ["Ga", 0.5, 0.5, 0.2678], ["In", 0.75, 0.75, 0.2678], ["As", 0.1151, 0.375, 0.2231], ["As", 0.385, 0.125, 0.2231], ["As", 0.1151, 0.875, 0.2231], ["As", 0.385, 0.625, 0.2231], ["As", 0.6151, 0.375, 0.2231], ["As", 0.885, 0.125, 0.2231], ["As", 0.6151, 0.875, 0.2231], ["As", 0.885, 0.625, 0.2231], ["Ga", 0.0, 0.25, 0.1785], ["In", 0.25, 0.0, 0.1785], ["Ga", 0.0, 0.75, 0.1785], ["In", 0.25, 0.5, 0.1785], ["Ga", 0.5, 0.25, 0.1785], ["In", 0.75, 0.0, 0.1785], ["Ga", 0.5, 0.75, 0.1785], ["In", 0.75, 0.5, 0.1785], ["As", 0.1151, 0.125, 0.1339], ["As", 0.385, 0.375, 0.1339], ["As", 0.1151, 0.625, 0.1339], ["As", 0.385, 0.875, 0.1339], ["As", 0.6151, 0.125, 0.1339], ["As", 0.885, 0.375, 0.1339], ["As", 0.6151, 0.625, 0.1339], ["As", 0.885, 0.875, 0.1339], ["Ga", 0.9976, 0.9974, 0.089], ["In", 0.2451, 0.253, 0.0875], ["Ga", 0.9973, 0.499, 0.086], ["In", 0.2544, 0.7457, 0.0883], ["Ga", 0.4952, 0.0056, 0.0902], ["In", 0.7513, 0.255, 0.0895], ["Ga", 0.4961, 0.5089, 0.0887], ["In", 0.7495, 0.7545, 0.0875], ["As", 0.1118, 0.3715, 0.0388], ["As", 0.3863, 0.1298, 0.0433], ["As", 0.1176, 0.87, 0.0432], ["As", 0.3826, 0.6262, 0.0382], ["As", 0.6296, 0.4014, 0.0474], ["As", 0.8876, 0.1271, 0.0443], ["As", 0.6144, 0.8935, 0.0449], ["As", 0.8803, 0.6276, 0.0405], ["Ga", 0.0177, 0.2213, 0.9955], ["In", 0.2504, 0.9975, 0.9995], ["Ga", 0.0357, 0.7184, 0.0008], ["In", 0.254, 0.4839, 0.9912], ["Ga", 0.5003, 0.2826, 0.01], ["In", 0.7118, 0.0588, 0.0036], ["Ga", 0.4954, 0.7757, 0.0012], ["In", 0.728, 0.5352, 0.9892], ["O", 0.8179, 0.5979, 0.5288], ["O", 0.8292, 0.4896, 0.8306], ["O", 0.1385, 0.437, 0.8138], ["Ga", 0.7668, 0.2351, 0.6145], ["O", 0.2429, 0.3963, 0.5405], ["Ga", 0.7521, 0.6839, 0.5714], ["O", 0.6139, 0.1782, 0.7202], ["O", 0.9393, 0.0165, 0.5824], ["O", 0.7279, 0.0224, 0.9441], ["Ga", 0.1939, 0.884, 0.7457], ["Zr", 0.819, 0.9408, 0.6223], ["O", 0.8412, 0.2375, 0.7155], ["O", 0.5826, 0.1299, 0.8858], ["Ga", 0.1257, 0.5835, 0.606], ["O", 0.2057, 0.8098, 0.6148], ["Ga", 0.1817, 0.4082, 0.6734], ["O", 0.1169, 0.2751, 0.7258], ["O", 0.3678, 0.2524, 0.5764], ["O", 0.3844, 0.6174, 0.5865], ["O", 0.5759, 0.5873, 0.4734], ["O", 0.4534, 0.7919, 0.5601], ["O", 0.6133, 0.2034, 0.9791], ["O", 0.2849, 0.9605, 0.5668], ["O", 0.1262, 0.5875, 0.8864], ["O", 0.3487, 0.4018, 0.6823], ["O", 0.988, 0.9087, 0.6459], ["O", 0.9589, 0.4085, 0.4924], ["O", 0.6422, 0.4407, 0.9396], ["O", 0.4961, 0.0339, 0.5716], ["Ga", 0.4605, 0.4564, 0.9299], ["Zr", 0.2819, 0.5432, 0.7876], ["O", 0.923, 0.2219, 0.635], ["O", 0.7839, 0.3118, 0.8925], ["O", 0.5621, 0.4073, 0.7102], ["O", 0.5021, 0.3906, 0.6231], ["Ga", 0.1851, 0.1403, 0.9253], ["Ga", 0.3532, 0.2412, 0.7721], ["O", 0.8791, 0.8541, 0.4745], ["O", 0.8147, 0.9767, 0.6937], ["O", 0.4842, 0.198, 0.8036], ["Zr", 0.4846, 0.2788, 0.6779], ["O", 0.6552, 0.7516, 0.5224], ["O", 0.9835, 0.5212, 0.5962], ["Zr", 0.1715, 0.0511, 0.8272], ["O", 0.1327, 0.1436, 0.5691], ["O", 0.707, 0.3359, 0.7717], ["Zr", 0.2077, 0.1354, 0.6963], ["O", 0.7774, 0.3886, 0.5907], ["O", 0.4942, 0.3252, 0.899], ["Zr", 0.3671, 0.4362, 0.5858], ["O", 0.9987, 0.413, 0.8748], ["O", 0.4703, 0.4625, 0.5386], ["O", 0.1547, 0.2569, 0.6493], ["O", 0.2309, 0.1555, 0.7886], ["O", 0.9782, 0.052, 0.4942], ["Zr", 0.6875, 0.985, 0.8912], ["O", 0.9195, 0.6451, 0.7092], ["O", 0.3661, 0.2026, 0.7172], ["Zr", 0.9153, 0.5509, 0.6588], ["Ga", 0.7164, 0.3451, 0.7109], ["O", 0.3987, 0.614, 0.7521], ["Zr", 0.5953, 0.7168, 0.9098], ["Ga", 0.2622, 0.498, 0.4986], ["O", 0.4024, 0.8763, 0.9696], ["O", 0.7387, 0.9914, 0.5347], ["O", 0.6278, 0.1248, 0.4705], ["Ga", 0.7571, 0.102, 0.7188], ["O", 0.6161, 0.699, 0.9699], ["O", 0.17, 0.5026, 0.7262], ["O", 0.012, 0.4107, 0.6759], ["O", 0.0368, 0.0931, 0.7011], ["Ga", 0.1136, 0.839, 0.9124], ["O", 0.6694, 0.2946, 0.6546], ["Ga", 0.621, 0.2018, 0.7766], ["Ga", 0.0129, 0.6, 0.9289], ["O", 0.9158, 0.6264, 0.8811], ["Zr", 0.3797, 0.0008, 0.618], ["Zr", 0.417, 0.1835, 0.8679], ["O", 0.6087, 0.6081, 0.5829], ["O", 0.6387, 0.8404, 0.6069], ["O", 0.1144, 0.6411, 0.7848], ["Zr", 0.8932, 0.4585, 0.5513], ["Zr", 0.0777, 0.6585, 0.7219], ["O", 0.8425, 0.8143, 0.5755], ["Zr", 0.107, 0.9654, 0.5979], ["O", 0.0892, 0.1176, 0.8771], ["O", 0.7417, 0.0909, 0.7774], ["O", 0.2901, 0.4823, 0.9252], ["Ga", 0.2942, 0.6274, 0.8948], ["O", 0.7764, 0.4651, 0.681], ["Zr", 0.6426, 0.2633, 0.9225], ["Zr", 0.7913, 0.4904, 0.8917], ["O", 0.5263, 0.8773, 0.8947], ["O", 0.7472, 0.8183, 0.8871], ["O", 0.649, 0.2192, 0.5653], ["Zr", 0.5942, 0.8992, 0.5496], ["Ga", 0.5082, 0.1902, 0.5845], ["O", 0.0311, 0.853, 0.7391], ["Ga", 0.9799, 0.2536, 0.6884], ["Ga", 0.2475, 0.2278, 0.5387], ["Ga", 0.8663, 0.095, 0.8134], ["O", 0.0852, 0.6311, 0.6585], ["O", 0.2644, 0.7829, 0.8998], ["O", 0.9118, 0.2423, 0.8234], ["O", 0.4527, 0.6159, 0.9138], ["Ga", 0.0183, 0.8544, 0.8022], ["O", 0.3686, 0.6504, 0.6629], ["O", 0.956, 0.4478, 0.7722], ["O", 0.0106, 0.7624, 0.9452], ["O", 0.2616, 0.9962, 0.7213], ["O", 0.1338, 0.2923, 0.9165], ["O", 0.9942, 0.0125, 0.8016], ["O", 0.3571, 0.4158, 0.4621], ["Ga", 0.0554, 0.2391, 0.6054], ["O", 0.4163, 0.8592, 0.6476], ["O", 0.2206, 0.7636, 0.7123], ["O", 0.1458, 0.1384, 0.9803], ["O", 0.3271, 0.1357, 0.502], ["O", 0.2183, 0.4667, 0.6217], ["O", 0.4193, 0.3888, 0.9797], ["O", 0.8151, 0.0561, 0.8633], ["O", 0.226, 0.0405, 0.6415], ["O", 0.1606, 0.6381, 0.5569], ["Zr", 0.1868, 0.4112, 0.8765], ["O", 0.1776, 0.8867, 0.8008], ["Ga", 0.9714, 0.9522, 0.6994], ["O", 0.4897, 0.9456, 0.496], ["Ga", 0.8855, 0.776, 0.8679], ["O", 0.0221, 0.8591, 0.8681], ["Ga", 0.3433, 0.9852, 0.513], ["O", 0.9218, 0.7368, 0.8135], ["O", 0.1093, 0.5932, 0.976], ["Ga", 0.7016, 0.1383, 0.5211], ["O", 0.2949, 0.287, 0.8572], ["O", 0.5734, 0.602, 0.663], ["Zr", 0.9903, 0.2262, 0.5073], ["O", 0.6711, 0.6001, 0.8801], ["O", 0.1466, 0.2496, 0.4897], ["O", 0.871, 0.527, 0.9458], ["O", 0.3361, 0.392, 0.7739], ["O", 0.1479, 0.569, 0.4681], ["O", 0.3254, 0.0226, 0.8551], ["O", 0.0787, 0.8678, 0.5495], ["Zr", 0.2659, 0.7647, 0.5536], ["Zr", 0.9643, 0.2497, 0.8913], ["O", 0.9814, 0.3014, 0.561], ["O", 0.8115, 0.2343, 0.4995], ["O", 0.3471, 0.1129, 0.9231], ["O", 0.7411, 0.0807, 0.6214], ["Ga", 0.8424, 0.3637, 0.7977], ["Ga", 0.0975, 0.3916, 0.7602], ["Zr", 0.5052, 0.6226, 0.5293], ["Zr", 0.5005, 0.711, 0.6215], ["Zr", 0.9193, 0.9119, 0.5316], ["Ga", 0.2794, 0.7761, 0.6617], ["O", 0.1915, 0.9623, 0.9345], ["O", 0.9318, 0.2274, 0.9491], ["O", 0.4659, 0.144, 0.6388], ["O", 0.3379, 0.64, 0.5051], ["Zr", 0.3644, 0.9301, 0.912], ["O", 0.7896, 0.6092, 0.6213], ["Zr", 0.9954, 0.5589, 0.826], ["O", 0.2667, 0.8515, 0.498], ["Zr", 0.4424, 0.5391, 0.7016], ["Zr", 0.6636, 0.476, 0.6316], ["O", 0.3151, 0.5524, 0.8463]]}, "definitions": "The barrier for holes is the channel's valence edge less the insulator's, and that for electrons is the insulator's conduction edge less the channel's. By our own rule, the glass's valence edge passes over one filled level for every 20 anions, which in oxides usually puts it 0.2 to 0.7 eV under the highest, and with nitrogen can put it further. Its conduction edge passes over up to as many empty levels that are spread over fewer than ten atoms.", "run_times": ["r²SCAN and HSE06 on the channel's crystal in our DFT code (8 atoms): 279 s on 16 vCPUs (AMD EPYC).", "melt, quench and vibrations of the glass with PET-MAD, 6 runs (110 atoms): 1,661 to 1,994 s each on 4 vCPUs (AMD EPYC).", "r²SCAN relaxation of the glass in our DFT code, 6 runs (110 atoms): 145 to 671 s each on 16 vCPUs (AMD EPYC, Intel Xeon).", "levels of the glass in our DFT code, once with HSE06 and twice with dielectric-dependent PBE0, 6 runs (110 atoms): 253 to 833 s each on 16 vCPUs (AMD EPYC, Intel Xeon).", "melt and quench of the insulator on the channel with PET-MAD, 10 runs (254 atoms): 651 to 1,298 s each on 16 vCPUs (AMD EPYC, Intel Xeon).", "r²SCAN relaxation of the stack in our DFT code, 10 runs (254 atoms): 235 to 556 s each on 16 vCPUs (AMD EPYC, Intel Xeon)."]}